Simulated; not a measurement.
{"formula": "Mn2CrVTe6", "space_group": "R3", "property": "orbital make-up of the electronic states", "method": {"name": "r²SCAN+rVV10, with Löwdin's projections of the states", "program": "our DFT code", "known_error": "In our tests on 61 crystals, our DFT code and VASP agreed within 0.05 eV on a centre and 1 point on a share nine times in ten, but another choice of orbitals often changes a share by 10 to 60% of itself, and typically moves a centre by 0.1 eV, or by 0.3 for an early metal's d and 0.7 for a metal's p."}, "notes": ["Our DFT code projects the states on free atoms' orbitals, made orthogonal by Löwdin's method, and our own script averages over energy, so counts and shares are approximate.", "A shell's centre is the mean energy of the middle 80% of its filled states, over all its element's atoms, and its marks are the means around their 10% and 90% points. Its count includes its share of the bonds, so a formally empty shell has one too.", "Energies are from the Fermi level, and states are counted down to −12 eV, or −17 for Cr 3d, V 3d, Te 5s and Te 5p. A shell may have gaps between its marks, so its centre is a mean and needn't be a level. Weight in a distant band can pull a mark far out, and the centre too.", "Densities of states are of both spins, and are converged to about 5%, except beside narrow peaks and in dips. Those at the Fermi level are averaged over about 0.1 eV, so beside a steep edge they take in its tail.", "The rest of the states lies in shells that aren't named, such as most elements' outer s, or in no orbital, as between the atoms. Most metals' empty p shells aren't projected on, so their neighbours' counts and shares take in part of that weight.", "These states are calculated without spin–orbit coupling, which would split Te 5p.", "The remaining notes are on the crystal's structure and ground state.", "r²SCAN+rVV10 can give a metal moments that are too large, or that the real one lacks, and can choose the wrong order."], "structure": {"cell": {"a": 7.004, "c": 17.989}, "sites": [["Mn", "3a", 0, 0, 0], ["Mn", "3a", 0, 0, 0.4996], ["Cr", "3a", 0, 0, 0.1825], ["V", "3a", 0, 0, 0.6811], ["Te", "9b", -0.0004, 0.32, 0.0915], ["Te", "9b", -0.0004, 0.6779, 0.5912]], "relaxed_in": "r²SCAN+rVV10", "starting_structure": "a calculated one from the Alexandria database"}, "values": {"filled_shells": {"Mn 3d": {"electrons_per_atom": 5.5, "centre_eV": -3.63, "lower_mark_eV": -4.7, "upper_mark_eV": -1.8}, "Cr 3d": {"electrons_per_atom": 4.9, "centre_eV": -2.36, "lower_mark_eV": -4.3, "upper_mark_eV": -1.2}, "V 3d": {"electrons_per_atom": 3.8, "centre_eV": -1.5, "lower_mark_eV": -3.9, "upper_mark_eV": -0.4}, "Te 5s": {"electrons_per_atom": 1.8, "centre_eV": -11.4, "lower_mark_eV": -12.3, "upper_mark_eV": -9.0}, "Te 5p": {"electrons_per_atom": 4.5, "centre_eV": -3.01, "lower_mark_eV": -5.2, "upper_mark_eV": -1.0}}, "states_at_the_fermi_level_per_eV_per_atom": 0.31, "mean_states_per_eV_per_atom_in_ranges_from_the_fermi_level": {"−1.5 to 0 eV": 0.64, "−0.3 to 0 eV": 0.34, "0 to 0.3 eV": 0.29, "0 to 1.5 eV": 0.58}, "shares_at_the_fermi_level_percent": {"Te 5p": 54, "V 3d": 27, "Mn 3d": 7, "Cr 3d": 5, "Te 5s": 3, "the rest": 4}, "states_at_the_fermi_level_per_eV_per_atom_of_its_element": {"Mn 3d": 0.11, "Cr 3d": 0.15, "V 3d": 0.83, "Te 5s": 0.013, "Te 5p": 0.28}}, "ground_state": {"method": "r²SCAN+rVV10", "program": "our DFT code", "energy_above_hull_meV_per_atom": 40, "magnetic_order": "ferromagnetic"}, "notes_on_the_results": {"notes": ["Within 1.5 eV of the Fermi level the density of states, per eV and atom and averaged over about 0.1 eV, is highest (1.07) at +1.35 eV. Within 1.5 eV of the Fermi level it is lowest (0.22) at +0.65 eV."]}, "run_times": {"this_property": ["Our DFT code, r²SCAN+rVV10 single point with density of states (10 atoms, 6×6×6 k-mesh, 12×12×12 k-mesh for the density of states, spin-polarised): 3.0 min on 16 vCPUs (AMD EPYC)."]}}